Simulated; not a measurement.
{"formula": "FeInF6", "space_group": "P-31c", "property": "lattice thermal conductivity", "of": {"temperature_K": 300}, "method": {"name": "the phonons' Boltzmann equation with three-phonon, four-phonon and isotope scattering but none by spins, and wave-like tunnelling between branches, on forces from r²SCAN+U", "program": "The DFT code, phono3py 4.13 and FourPhonon 1.3, with our own scripts for the force constants", "known_error": "In our test of r²SCAN near 300 K on 44 crystals that are bonded in three dimensions, it lay typically 13% above single crystals' measured values and 50% above polycrystals', and one in ten was off by a factor of 2. None of those was a metal or a magnet, or held hydrogen."}, "notes": ["The crystal is taken as perfectly ordered, and any mixing of its elements on one kind of site, as in a solid solution, would usually lower the conductivity, and greatly if their masses differ widely.", "The conductivity is a mean over directions, for the perfect lattice as it is at 0 K, whether or not that survives to this temperature.", "The force constants were fitted to the forces in 84 randomly displaced supercells, with Born charges found by perturbation theory with PBEsol+U, on the crystal as relaxed in that, with a U of 3.5 eV on Fe.", "The forces are those of the antiferromagnetic state that was calculated, at 0 K. Heat that the spins carry is left out, and so is their scattering of phonons. That scattering would lower the lattice's part, above all where the spins are disordered. In our test at 300 K, MnF₂, MnO and MnTe, and NiO and Fe₂O₃ with a U, came out at 0.7 to 1.4 times their measured conductivities, but Cr₂O₃ at 3.4 times.", "The strongest bonds set the cubic forces' share, which says little of a loosely held atom.", "The carriers' medians are weighted by the heat that each mode carries, and that of the free path needn't be the product of the other two. These medians follow whichever modes still carry the heat, so more scattering can raise them.", "Branches are counted from the lowest at each wavevector.", "The phonons' mesh has 405 wavevectors, and a listed mode's share of the heat is that of all its equivalent wavevectors together. The modes nearest Γ also stand for the longer waves that the mesh misses, so their shares, and those of the lowest frequencies, depend on the mesh.", "Tunnelling between branches is in the conductivity, and is left out of the shares of the heat and of the medians.", "The heat capacity and the diffusivity too are the vibrations' alone.", "Wavevectors q are in the reciprocal axes of the conventional cell.", "The remaining notes are on the crystal's structure and ground state.", "In our tests on five chlorides and bromides, the gap in r²SCAN with a U was up to 1.5 eV too narrow. We have tested no fluoride, whose gap may be several eV too narrow.", "r²SCAN+U can choose the wrong magnetic order, or give one to a crystal that really has none."], "structure": {"cell": {"a": 5.055, "c": 9.48}, "sites": [["Fe", "2c", "1/3", "2/3", 0.25], ["In", "2b", 0, 0, 0], ["F", "12i", 0.0331, 0.3484, 0.1292]], "relaxed_in": "r²SCAN+U (U = 2.5 eV on Fe)", "starting_structure": "a calculated one from the Alexandria database"}, "values": {"conductivity_W_per_m_K": 4.7, "conductivity_by_axis_W_per_m_K": {"a": 3.6, "b": 3.6, "c": 6.7}, "isotopically_pure_conductivity_W_per_m_K": 4.7, "conductivity_in_100_nm_grains_W_per_m_K": 3.5, "conductivity_by_axis_within_one_100_nm_grain_W_per_m_K": {"a": 2.7, "b": 2.7, "c": 5.1}, "frequency_below_which_heat_is_carried_in_100_nm_grains_cm-1": {"50%": 63, "90%": 158}, "percent_of_heat_by_the_lowest_three_branches_in_100_nm_grains": 71, "lattice_thermal_diffusivity_mm2_per_s": 1.8, "isochoric_heat_capacity_MJ_per_m3_K": 2.65, "heat_carriers": {"median_free_path_nm": 23, "median_speed_km_per_s": 2.6, "median_lifetime_ps": 9.2, "percent_of_heat_capacity_that_carries_half_the_heat": 1.2}, "frequency_below_which_heat_is_carried_cm-1": {"50%": 54, "90%": 119}, "percent_of_heat_by_frequency_cm-1": {"0 to 50": 43, "50 to 100": 45, "100 to 150": 4, "150 to 200": 1, "200 to 250": 1, "250 to 300": 1, "over 300": 5}, "percent_of_heat_by_branch": {"1": 26, "2": 29, "3": 23, "4": 6, "5": 4, "6": 1, "7 to 48": 11}, "modes_that_carry_the_most_heat": [{"branch": 2, "at": "q = (1/9, 0, 1/5)", "equivalent_wavevectors": 12, "frequency_cm-1": 31, "speed_km_per_s": 3.3, "lifetime_ps": 26, "percent_of_heat": 6.0}, {"branch": 2, "at": "q = (1/9, 0, 0)", "equivalent_wavevectors": 6, "frequency_cm-1": 30, "speed_km_per_s": 3.4, "lifetime_ps": 28, "percent_of_heat": 4.2}, {"branch": 3, "at": "q = (1/9, 0, 0)", "equivalent_wavevectors": 6, "frequency_cm-1": 31, "speed_km_per_s": 3.6, "lifetime_ps": 25, "percent_of_heat": 4.1}, {"branch": 3, "at": "q = (1/9, 0, 1/5)", "equivalent_wavevectors": 12, "frequency_cm-1": 54, "speed_km_per_s": 4.4, "lifetime_ps": 9.4, "percent_of_heat": 4.0}, {"branch": 1, "at": "q = (1/9, 0, 1/5)", "equivalent_wavevectors": 12, "frequency_cm-1": 23, "speed_km_per_s": 2.0, "lifetime_ps": 41, "percent_of_heat": 3.7}, {"branch": 1, "at": "q = (1/9, 0, 0)", "equivalent_wavevectors": 6, "frequency_cm-1": 17, "speed_km_per_s": 2.0, "lifetime_ps": 54, "percent_of_heat": 2.8}, {"branch": 1, "at": "q = (1/9, 0, 2/5)", "equivalent_wavevectors": 12, "frequency_cm-1": 41, "speed_km_per_s": 3.3, "lifetime_ps": 14, "percent_of_heat": 2.6}, {"branch": 3, "at": "q = (0, 0, 1/5)", "equivalent_wavevectors": 2, "frequency_cm-1": 35, "speed_km_per_s": 4.8, "lifetime_ps": 25, "percent_of_heat": 2.2}], "heat_capacity_weighted_anharmonic_linewidth_percent_of_frequency": 3.2, "cubic_forces_at_classical_thermal_displacements_percent_of_harmonic": 20, "four_phonon_percent_of_heat_carrying_phonons_scattering": 12, "tunnelling_percent_of_conductivity": 10}, "ground_state": {"method": "r²SCAN+U", "program": "dft", "energy_above_hull_meV_per_atom": 13, "magnetic_order": "antiferromagnetic"}, "notes_on_the_results": {"notes": ["The conductivity would be 13% higher without four-phonon scattering, and unchanged in the relaxation-time approximation.", "Our own correction for the longest sound waves, which phono3py's mesh samples poorly, gives 12% of the conductivity.", "The grains' walls are taken to scatter every phonon. The conductivity in grains includes 0.46 W/(m K) of tunnelling, which was calculated again with the walls' scattering added to the modes' widths. The values by axis within one grain include tunnelling.", "Tunnelling isn't calculated again for the mean values without four-phonon scattering and with one isotope of each element, but is held at 0.46 W/(m K).", "By the fitted force constants, the lowest optical mode at Γ is 89 cm⁻¹, with 66% of its kinetic energy on F and 34% on In; and the lowest mode of the waves that double the cell, at M, is 48 cm⁻¹, moving the atoms mostly perpendicular to c, with 55% of its kinetic energy on In, 31% on F and 15% on Fe. A mode can be low because its atoms are heavy, so these shares needn't show which atom is held most loosely.", "A separate calculation of its harmonic spectrum, by frozen waves, found no imaginary mode at its own wavevectors."]}, "run_times": {"this_property": ["Drawing of randomly displaced supercells: 2 s on 4 vCPUs (AMD EPYC).", "r²SCAN+U single point, 88 runs (spin-polarised): from 5 s (48 atoms, 6 k-points) to 48 s (80 atoms, 4 k-points) on 16 vCPUs, summing to 24 min.", "PBEsol+U single point, 2 runs (16 atoms, spin-polarised): 10 s (48 k-points) and 29 s (256 k-points) on 4 vCPUs (Intel Xeon).", "PBEsol+U relaxation (16 atoms, 48 k-points, spin-polarised, 5 steps): 16 s on 4 vCPUs (Intel Xeon).", "PBEsol+U single point with band energies, 3 runs (16 atoms, 256 k-points, spin-polarised): from 7 s (bands at 30 k-points) to 10 s (bands at 53 k-points) on 16 vCPUs, summing to 24 s.", "PBEsol+U DFPT permittivity and Born charges with their ground state (16 atoms, 48 k-points, further k-points of its own for the field's response, spin-polarised): 20 s on 16 vCPUs (Intel Xeon).", "phono3py and FourPhonon, phonon Boltzmann transport with three-phonon scattering and randomly sampled four-phonon processes, after a fit of force constants to given forces (16 atoms, 405 three-phonon q-points): 2.8 min on 16 vCPUs (AMD EPYC).", "Together these used 7.3 vCPU-hours."]}}